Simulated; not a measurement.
{"formula": "Na2Co(CO3)2", "space_group": "P-1", "property": "magnetic ordering temperature, exchange couplings and magnons", "method": {"name": "r²SCAN+U (U = 2.3 eV on Co) fit to collinear orders' energies, with a classical Monte Carlo", "program": "The DFT code and UppASD 6.0.2", "known_error": "On oxides and fluorides with a U it was mostly too low, and came within a quarter of the measured ordering temperature for 7 of 9 in our first test but only 1 of 11 in a second, where it gave 0.1 to 2 times the measured one, and it was far too high for a ferromagnetic iodide."}, "notes": ["The couplings are from the energies of collinear orders, with the relaxed crystal held. 17 runs were made, in cells of up to 44 atoms. The k-meshes have 24 to 48 points.", "The magnons are from linear spin-wave theory without anisotropy.", "The Curie–Weiss temperature is much rougher than an ordering temperature, and can have the wrong sign where couplings compete.", "A coupling's neighbours are the number of such pairs that an atom of its first site has, on average.", "With the same couplings, quantum spins S would have mean-field and Curie–Weiss temperatures (S + 1)/S times as large as these classical ones.", "With a U the couplings and magnons may still be too strong. Classical spins order too low, which can hide that in the temperature.", "The remaining notes are on the crystal's structure and ground state.", "The crystal's structure is within 0.1 Å of space group R-3.", "In our tests on oxides, the gap in r²SCAN with a U missed measured ones by 0.5 eV on average, and was about as often too wide as too narrow.", "r²SCAN+U can choose the wrong magnetic order, or give one to a crystal that really has none.", "With a U, an order of the d orbitals can distort a crystal far more than it really does."], "caution": "Some of these results are doubtful; see the notes after them.", "values": {"neel_temperature_K": 8.0, "mean_field_temperature_K": 17, "curie_weiss_temperature_K": -20, "model_keeps_the_order": true, "magnon_bandwidth_meV": 3.2, "fastest_magnon_speed_km_per_s": 2.1, "slowest_magnon_speed_km_per_s": 0.24, "mean_spins_with_what_they_induce_μB": {"Co": 3.0}, "chief_couplings": [{"pair": "Co–Co", "distance_Å": 4.93, "neighbours": 2, "spins": "opposed", "J_meV": -1.54}, {"pair": "Co–Co", "distance_Å": 4.93, "neighbours": 2, "spins": "opposed", "J_meV": -0.84}, {"pair": "Co–Co", "distance_Å": 4.93, "neighbours": 2, "spins": "parallel", "J_meV": -0.2}, {"pair": "Co–Co", "distance_Å": 6.12, "neighbours": 2, "spins": "opposed", "J_meV": -0.02}, {"pair": "Co–Co", "distance_Å": 6.16, "neighbours": 4, "spins": "half opposed", "J_meV": -0.01}]}, "structure": {"cell": {"a": 4.921, "b": 4.924, "c": 6.124, "alpha": 66.76, "beta": 66.67, "gamma": 60.18}, "sites": [["Na", "2i", 0.1938, 0.1939, 0.4183], ["Co", "1a", 0, 0, 0], ["C", "2i", 0.4099, 0.4112, 0.7706], ["O", "2i", 0.187, 0.3508, 0.7648], ["O", "2i", 0.3013, 0.8105, 0.2347], ["O", "2i", 0.3498, 0.6997, 0.7652]], "relaxed_in": "r²SCAN+U (U = 2.3 eV on Co)", "starting_structure": "a calculated one, made by putting other elements into a structure from the Materials Project or the Crystallography Open Database and relaxing it with the learned potential PET-OMat"}, "ground_state": {"method": "r²SCAN+U", "program": "dft", "energy_above_hull_meV_per_atom": 3, "magnetic_order": "antiferromagnetic"}, "notes_on_the_results": {"notes": ["They are fitted to E = −Σ J e·e over pairs of unit vectors, so a positive J favours parallel spins. There are 7 couplings, out to 7.9 Å, which take in those of longer bonds. Of the couplings, 1 is too small to tell from none, and taken as none. The fit has no separate term for one bond within that reach, at 7.87 Å, so its coupling is either missing or taken in by others. The fit misses the energies by 0.01 meV per spin, where those energies span 4.8 meV per spin.", "All of one atom's couplings add up to: Co +4.39 meV. In such a sum each counts as positive where it favours this order. In the model, parallel spins lie 4.8 meV per spin above this order, with the structure held.", "In the model this order is stable against every small turn, so no spiral, canting or other order lies lower.", "In one direction its order has next to no stiffness, since its layers or chains are hardly coupled or since couplings cancel, and a lone layer or chain of such spins never quite orders. So the Monte Carlo's figure is only an estimate: the temperature at which the order spreads across the finite sample that was simulated, or across one of its layers. Whether and where the real crystal orders would depend on its anisotropy and on quantum fluctuations, which are left out.", "The remaining notes are on the crystal's structure and ground state.", "The crystal's relaxation began in space group R-3 with 11 atoms in the primitive cell, and didn't keep that symmetry."]}, "run_times": {"this_property": ["r²SCAN+U single point, 17 runs (spin-polarised): from 11 s (22 atoms, 48 k-points) to 32 s (44 atoms, 3×3×3 k-mesh) on 16 vCPUs, summing to 5.5 min.", "UppASD, classical Heisenberg Monte Carlo temperature scan with the model's ground state and spin waves (2 spins and 12 couplings per cell, supercells of some thousands of spins): 18 s on 16 vCPUs (Intel Xeon).", "Together these used 92 vCPU-minutes."]}}